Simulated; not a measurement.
{"formula": "ZnCrF6", "space_group": "R-3", "property": "quasiparticle band gap", "method": {"name": "G₀W₀ from r²SCAN, without phonons or spin–orbit coupling, but for the values that name the coupling", "program": "VASP 6.6.1", "known_error": "In our tests on 16 magnetic insulators of 3d metals, G₀W₀ from r²SCAN missed the measured gap, mostly an optical one, by 0.35 eV on average and by 1.1 at worst, and was usually too narrow. Our tests of G₀W₀ on magnets broadened the response by 0.4 eV, and not by 0.1 as here, and didn't use VASP's spectral method."}, "notes": ["The d orbitals of Cr are filled as in the ground state, but neither r²SCAN nor G₀W₀ has a U.", "The least direct gap is taken within one spin.", "Excitations within a partly filled d shell can absorb light far below this gap.", "VASP gives the quasiparticle levels, in the ground state's magnetic order, and our own scripts extrapolate them in k-points and basis and interpolate them between k-points.", "Coordinates of k are in the reciprocal axes of the conventional cell.", "The remaining notes are on the crystal's structure and ground state.", "r²SCAN+U can choose the wrong magnetic order, or give one to a crystal that really has none."], "values": {"band_gap_eV": 2.89, "gap_type": "indirect, but nearly direct", "valence_top_at": "zone-boundary point k = (0, 0.5, 1)", "conduction_bottom_at": "Γ", "least_direct_gap_eV": 2.97, "least_direct_gap_at": "zone-boundary point k = (0.5, 0, 0.5)", "numerical_error_eV": 0.09, "band_gap_with_spin_orbit_eV": 2.88, "band_gap_in_r²SCAN_eV": 0.68, "distance_between_the_two_spins'_valence_tops_eV": 2.04, "distance_between_the_two_spins'_conduction_bottoms_eV": 1.42, "quasiparticle_weight_at_valence_top": 0.67, "quasiparticle_weight_at_conduction_bottom": 0.65}, "structure": {"cell": {"a": 4.98, "c": 13.337}, "sites": [["Zn", "3a", 0, 0, 0], ["Cr", "3b", 0, 0, 0.5], ["F", "18f", 0.0198, 0.3843, 0.2462]], "relaxed_in": "r²SCAN+U (U = 1 eV on Cr)", "starting_structure": "a calculated one from the Materials Project"}, "ground_state": {"method": "r²SCAN+U", "program": "our DFT code", "energy_above_hull_meV_per_atom": 0, "band_gap_eV": 1.01, "magnetic_order": "ferromagnetic"}, "notes_on_the_results": {"notes": ["Both edges belong to the majority spin.", "The valence top of the majority spin lies 2.04 eV above the other spin's, and the conduction bottom of the majority spin lies 1.42 eV below the other spin's. The two bottoms lie 1.57 eV apart in r²SCAN+U and 1.47 eV apart in r²SCAN.", "By their charge within the atoms' spheres, the states at the top are 62% Cr d and 27% F p, and those at the bottom 76% Cr d and 15% F p. Those at the other spin's bottom are 81% Cr d and 10% F p. In these runs r²SCAN's own gap is 0.68 eV. The electrons' permittivity ε∞, in the RPA on r²SCAN's orbitals, is 2.9 on the finest mesh. The quasiparticles' weights Z are 0.67 at the top and 0.65 at the bottom.", "Convergence: meshes of 8 and 16 k-points, with the screening and the empty bands cut off at 100 eV, put the two edge states 2.93 eV apart. Extrapolating the mesh changes that by +0.04 eV, and extrapolating the basis by −0.08 eV. These steps are numerical, and only their sum is G₀W₀'s gap. The basis's effect was found on a coarse mesh, with cutoffs of up to 400 eV, and carried to these states by a fit on their orbitals. The gap's numerical error is about ±0.09 eV, mostly from the k-mesh. The error of the conduction bottoms' distance is about ±0.11 eV.", "With spin–orbit coupling and the spins along c, the gap is 2.88 eV and the two spins' conduction bottoms lie 1.42 eV apart. The shifts are those of like states in self-consistent r²SCAN+U, at the edges' k-points and others near them in energy. That run has a U of 4 eV, starts from the collinear filling of the d orbitals, and tries no other.", "The main G₀W₀ runs broaden the response by 0.1 eV, on 512 frequencies, and find the self-energy by VASP's spectral method, with their GW step on an unpatched build. Those for the basis's effect, of which only the differences are used, broaden it by 0.4 eV, on 128, with the same method and build. The numerical error has no term for either broadening, which can leave the gap too wide where the starting gap is narrow."]}, "run_times": {"this_property": ["Our DFT code, r²SCAN+U single point with band energies (8 atoms, 8×8×8 k-mesh, bands at 2 k-points, spin-polarised): 24 s on 4 vCPUs (Intel Xeon)."]}}